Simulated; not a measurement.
{"formula": "Ag2GaAlO4", "space_group": "P-3m1", "property": "point defect", "of": {"defect": "N on O's site", "site": ["O", "2d", "1/3", "2/3", 0.0827]}, "method": {"name": "DD-RSH-CAM supercell at one k-point, with the atoms held where r²SCAN left them after a search in PBEsol, and corrected for its size", "program": "VASP 6.6.1, with our DFT code for the band gap and the permittivities, and pydefect 0.10.1 for the correction", "known_error": "Four deep acceptors' levels were 0.4 to 1.2 eV deeper than measured."}, "notes": ["Charges from +1 to −1 were calculated, in a supercell of 96 atoms whose images lie 10.2 Å apart. There, at one mean-value k-point, away from Γ, VASP relaxed nine defect structures with PBEsol, and then, with r²SCAN, the best at each charge that the defect held. A relaxation stops, often at its first step in the second functional, once it is predicted to gain under 4 meV more in the first or 8 meV in the second, and that gain is counted. One that runs out of steps may have up to 50 meV left. The size correction (after Kumagai and Oba) uses a static permittivity of 8.2 to 11.4 by axis. Of two sites it is on the one that is lowest at a charge of −1, by 0.43 eV in PBEsol. Its other charges were started only there, and on another site its levels may differ.", "VASP then ran DD-RSH-CAM on four of the defect's structures and on the perfect cell, with the atoms held. Those are the states that were stable in r²SCAN or might become so, and the hybrid hasn't tested any other charge. The valence-band top is the perfect cell's highest level, moved by r²SCAN's step from its k-point to the true top, and the gap of 3.1 eV is DD-RSH-CAM's by our DFT code. DD-RSH-CAM's share of exact exchange falls from 100% at short range to 18% at long range, which is the inverse of the crystal's electronic permittivity, and is half way between at 0.3 Å.", "Only the nearest neighbours are listed, so longer bonds may be left out.", "In our tests on nine oxides of Zn, Cd or main-group metals, DD-RSH-CAM's gap was always wider than the measured one, by 0.7 eV on average. So this gap may be too wide, and levels may lie nearer one edge or both than is given.", "The remaining notes are on the crystal's structure and ground state.", "r²SCAN puts Cu's and Ag's filled d levels too high, so such a compound's gap is typically 0.8 to 1.5 eV too narrow, and can close."], "caution": "Some of these results are doubtful; see the notes after them.", "structure": {"cell": {"a": 2.931, "c": 12.349}, "sites": [["Ag", "2d", "1/3", "2/3", 0.253], ["Ga", "1a", 0, 0, 0], ["Al", "1b", 0, 0, 0.5], ["O", "2d", "1/3", "2/3", 0.0827], ["O", "2d", "1/3", "2/3", 0.4238]], "relaxed_in": "r²SCAN", "starting_structure": "a calculated one from the Open Quantum Materials Database"}, "values": {"host_band_gap_eV": 3.07, "stable_charges": [1, 0, -1], "further_charges_may_be_stable": true, "transition_levels": [{"charges": "+1/0", "above_valence_band_eV": 0.23, "below_conduction_band_eV": 2.85}, {"charges": "0/-1", "above_valence_band_eV": 1.19, "below_conduction_band_eV": 1.89}]}, "ground_state": {"method": "r²SCAN", "program": "our DFT code", "energy_above_hull_meV_per_atom": 8, "magnetic_order": "none"}, "notes_on_the_results": {"notes": ["As the Fermi level rises through the gap, the defect's charge goes from +1 to 0, then −1. (+1/0) lies 0.23 eV above the valence-band top and 2.85 eV below the conduction-band bottom. (0/−1) lies 1.19 eV above the valence-band top and 1.89 eV below the conduction-band bottom.", "Counting from the valence-band top, the study from r²SCAN's energies, in HSE06's gap of 2.4 eV, has (0/−1) at 0.76 eV. That puts (0/−1) 1.66 eV below HSE06's conduction-band bottom. That study's energy at a charge of 0 isn't plain r²SCAN's, whose self-interaction tends to spread a carrier. The trapped hole's energy is taken from its orbital, as calculated in the same structure without that carrier. Not all of that study's levels are settled.", "At a charge of −1, it has 3 Ga at 1.95 Å and 1 Ag at 2.03 Å, where O had 3 Ga at 1.98 Å and 1 Ag at 2.10 Å. At a charge of 0, with one unpaired electron and 49% of the atoms' spin on one N and one Ag, it has 3 Ga at 1.96 Å and 1 Ag at 2.02 Å, where O had 3 Ga at 1.98 Å and 1 Ag at 2.10 Å. At a charge of +1, it has 3 Ga at 1.97 Å and 1 Ag at 2.02 Å, where O had 3 Ga at 1.98 Å and 1 Ag at 2.10 Å.", "At a charge of +1, DD-RSH-CAM leaves a force of 0.9 eV/Å, net of any in the perfect cell, on an atom, so that state might gain up to some tenths of an eV by relaxing. With self-interaction taken out, the study in r²SCAN traps a hole 0.76 eV from the valence-band top, at a charge of 0. Methods can differ by half an eV or more on such a carrier, even on one structure.", "No starting structure put a second hole into the first one's distortion, so a state with two may lie lower than any here, which would deepen its level or add one."]}, "run_times": {"this_property": ["Our DFT code, r²SCAN DFPT permittivity and Born charges with their ground state (8 atoms, 225 k-points, further k-points of its own for the field's response): 8 s on 16 vCPUs (AMD EPYC).", "Our DFT code, RPA@r²SCAN dielectric matrix at one q-point with its ground state (8 atoms, 9 k-points, 825 empty bands, 150 eV screening cutoff): 5 s on 4 vCPUs (AMD EPYC).", "Our DFT code, DD-RSH-CAM single point (8 atoms, 225 k-points): 31 s on 16 vCPUs (AMD EPYC).", "Our DFT code, DD-RSH-CAM's screened stand-in single point with band energies (8 atoms, 225 k-points, bands at 3 k-points): 51 s on 16 vCPUs (AMD EPYC).", "Our DFT code, r²SCAN single point (8 atoms, 128 k-points): 5 s on 4 vCPUs (AMD EPYC).", "Our DFT code, HSE06 single point with band energies (8 atoms, 225 k-points, bands at 3 k-points): 62 s on 16 vCPUs (AMD EPYC).", "Our DFT code, r²SCAN single point with band energies (8 atoms, 225 k-points, bands at 4 k-points): 7 s on 4 vCPUs (AMD EPYC).", "Our DFT code, r²SCAN DFPT Γ-point phonons, permittivity and Born charges with their ground state (8 atoms, 225 k-points, further k-points of its own for the field's response): 18 s on 16 vCPUs (AMD EPYC).", "pydefect, finite-size charge corrections, 15 runs: 2 to 4 s each on 4 vCPUs (AMD EPYC), summing to 38 s.", "Its runs, timed or not, include those on the perfect crystal, and the semilocal search for the defect's structures."]}}